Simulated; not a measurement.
{"formula": "NbSbO4", "space_group": "P-1", "property": "electric field gradients and quadrupole couplings", "method": {"name": "r²SCAN", "program": "dft", "known_error": "In our tests on 74 crystals, 83 quadrupole couplings of various elements lay typically 10% from the measured ones, and within 25% four times in five, though small ones can be far off."}, "notes": ["The gradients are for atoms at rest. Vzz is the tensor's principal value of largest size. A coupling is the size of eQVzz/h, for the isotope's tabulated quadrupole moment Q (Stone, IAEA, INDC(NDS)-0833, 2021). A site's number counts its element's sites in the structure's order.", "Spin–orbit coupling is left out, which can move the gradients at and beside Sb. In our tests it moved some heavy elements' by next to nothing, and Bi's in Bi₂Se₃ by over half.", "The remaining notes are on the crystal's structure and ground state.", "The gap in r²SCAN is typically 20 to 30% too narrow, by our tests."], "caution": "Some of these results are doubtful; see the notes after them.", "structure": {"cell": {"a": 5.472, "b": 7.614, "c": 8.249, "alpha": 102.81, "beta": 90.43, "gamma": 93.5}, "sites": [["Nb", "2i", 0.2205, 0.3424, 0.1753], ["Nb", "2i", 0.2418, 0.327, 0.6759], ["Sb", "2i", 0.2415, 0.8866, 0.1545], ["Sb", "2i", 0.2761, 0.8449, 0.6507], ["O", "2i", 0.0024, 0.9043, 0.8165], ["O", "2i", 0.0516, 0.8338, 0.3464], ["O", "2i", 0.081, 0.5526, 0.7459], ["O", "2i", 0.185, 0.3136, 0.9535], ["O", "2i", 0.2689, 0.3267, 0.4593], ["O", "2i", 0.4391, 0.545, 0.2317], ["O", "2i", 0.4355, 0.099, 0.6802], ["O", "2i", 0.4622, 0.1485, 0.1704]], "relaxed_in": "r²SCAN", "starting_structure": "a guess, made by putting other elements into another crystal's structure, and relaxing or resizing it with learned potentials"}, "values": {"sites": {"Nb1": {"Vzz_1e21_V_per_m2": 5.57, "asymmetry": 0.37, "isotope": "93Nb", "quadrupole_coupling_size_MHz": 43.1, "highest_NQR_line_MHz": 7.1}, "Nb2": {"Vzz_1e21_V_per_m2": -5.85, "asymmetry": 0.36, "isotope": "93Nb", "quadrupole_coupling_size_MHz": 45.3, "highest_NQR_line_MHz": 7.47}, "Sb1": {"Vzz_1e21_V_per_m2": -29.5, "asymmetry": 0.14, "Vzz_axis": "at 36° to its shortest bond (to O)", "isotope": "121Sb", "quadrupole_coupling_size_MHz": 387, "highest_NQR_line_MHz": 116}, "Sb2": {"Vzz_1e21_V_per_m2": -32.0, "asymmetry": 0.34, "Vzz_axis": "at 50° to its shortest bond (to O)", "isotope": "121Sb", "quadrupole_coupling_size_MHz": 420, "highest_NQR_line_MHz": 123}, "O1": {"Vzz_1e21_V_per_m2": 7.63, "asymmetry": 0.65, "isotope": "17O", "quadrupole_coupling_size_MHz": 4.72, "highest_NQR_line_MHz": 1.32}, "O2": {"Vzz_1e21_V_per_m2": 5.4, "asymmetry": 0.26, "isotope": "17O", "quadrupole_coupling_size_MHz": 3.34, "highest_NQR_line_MHz": 0.99}, "O3": {"Vzz_1e21_V_per_m2": -3.18, "asymmetry": 0.84, "isotope": "17O", "quadrupole_coupling_size_MHz": 1.97, "highest_NQR_line_MHz": 0.535}, "O4": {"Vzz_1e21_V_per_m2": -0.48, "asymmetry": 0.72, "isotope": "17O", "quadrupole_coupling_size_MHz": 0.296, "highest_NQR_line_MHz": 0.082}, "O5": {"Vzz_1e21_V_per_m2": 1.05, "asymmetry": 0.34, "isotope": "17O", "quadrupole_coupling_size_MHz": 0.652, "highest_NQR_line_MHz": 0.191}, "O6": {"Vzz_1e21_V_per_m2": -2.72, "asymmetry": 0.11, "isotope": "17O", "quadrupole_coupling_size_MHz": 1.69, "highest_NQR_line_MHz": 0.505}, "O7": {"Vzz_1e21_V_per_m2": -6.65, "asymmetry": 0.65, "isotope": "17O", "quadrupole_coupling_size_MHz": 4.12, "highest_NQR_line_MHz": 1.15}, "O8": {"Vzz_1e21_V_per_m2": -5.49, "asymmetry": 0.97, "isotope": "17O", "quadrupole_coupling_size_MHz": 3.4, "highest_NQR_line_MHz": 0.903}}}, "ground_state": {"method": "r²SCAN", "program": "dft", "energy_above_hull_meV_per_atom": 42, "magnetic_order": "none"}, "notes_on_the_results": {"notes": ["By Löwdin's projections, Sb1's p orbital along the axis of Vzz holds 0.74 electrons, and the two across it 0.51 each on average; Sb2's p orbital along the axis of Vzz holds 0.75 electrons, and the two across it 0.49 each on average. These counts move charge from anions to cations, so they compare only between sites with like neighbours, and to about 0.03 electron. In our tests such counts followed large changes of a gradient, but not always those of about 10%.", "Where the asymmetry is near 1, Vzz's sign and axis say little.", "The remaining notes are on the crystal's structure and ground state.", "The crystal lies 42 meV per atom above another structure of this formula, a measured one (COD 1530606) in space group Pna2_1."]}, "run_times": {"this_property": ["r²SCAN single point with electric field gradients (24 atoms, 120 k-points): 17 s on 16 vCPUs (AMD EPYC).", "r²SCAN single point (24 atoms, 120 k-points): 23 s on 16 vCPUs (AMD EPYC).", "Together these used 11 vCPU-minutes."]}}